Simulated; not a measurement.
{"material": "P6₃/mmc Dy(0001) on I4/mmm WSi₂(001)", "family": "joints between two conductors", "design": {"substrate": "WSi2", "film": "Dy", "fit": 1}, "method": "One abrupt interface between two stoichiometric slabs in vacuum, at 0 K, with the film strained to the substrate. Indices are on the axes of each space group's standard setting. Each crystal was relaxed beforehand in r²SCAN+rVV10 in VASP. The learned potential PET-MAD ranked its faces and endings, and with D3 chose the arrangement, and but for magnetic metals and some other magnets set the film's thinning and inner displacements and each slab's far face, which DFT holds as they are. r²SCAN+rVV10 in our DFT code (PAW, 480 eV, dipole correction) relaxed up to 6 Å on each side of the interface, and the same atoms of each slab alone, for up to three pairs of endings. The values are those of the pair with the highest work of separation less the cost of its two cuts, which is the potential's less what the bare slabs gain in DFT.", "check_against_measurements": {"summary": "The works were compared with published values for 30 pairs. The 6 pairs of solid elements, whose values rest on estimated surface energies, were 0.27 J/m² off (root mean square), but the 24 of a metal on a carbide, nitride or boride, mostly measured as liquid drops and then raised by 28% (the median by which the solid metals' calculated surface energies exceed their liquids' measured surface tensions), were 1.3 J/m² too high on average, and their differences hardly beat predicting none (1.15 against 1.26 J/m²). The work functions of 41 faces, nearly all of elements, were 0.31 eV off, and 0.11 eV too low on average. Works between other compounds, and the distance, are unchecked. About a fifth of the library was added after this comparison: most of its magnets, ordered alloys and semimetals, every crystal of over 24 atoms, and those with Pr, Nd or a noble gas.", "properties": {"work of separation": {"bar": "missed, with an error in a change of 1.18 J/m², against a bar of 0.45 and 1.44 for predicting no change", "least_change_taken_as_resolved": "1.45 J/m²"}, "contact potential": {"bar": "missed, with an error in a change of 0.41 eV, against a bar of 0.30 and 0.82 for predicting no change", "least_change_taken_as_resolved": "0.45 eV"}}}, "known_limit": "Where our DFT code holds a lanthanide's 4f shell in the core, it uses pslibrary's PAW files with an added f projector. That projector was set by agreement with VASP, so a repeat in VASP isn't wholly independent.", "warnings": ["The 4f electrons of Dy are held in the core, as for a trivalent atom, by pslibrary's PAW files with an added f projector that was set by agreement with VASP.", "Nothing tests how far the two crystals would react in time, or whether this interface could be grown. Other faces, endings or oxygen contents can give very different values."], "substrate": {"formula": "WSi2", "space_group": "I4/mmm", "lattice_lengths_A": [3.204, 3.204, 7.795], "face": "(001)", "cells_in_the_ending": 1, "outer_planes_before_relaxing": "Si, W at 1.3 Å, Si at 2.6 Å", "on_the_relaxed_bare_face": "each element's outermost atom lies at a depth of 0.0 Å for Si and 1.2 Å for W", "bare_work_function_eV": 4.63}, "film": {"formula": "Dy", "space_group": "P6_3/mmc", "lattice_lengths_A": [3.62, 3.62, 5.563], "face": "(0001)", "cells_in_the_ending": 1, "outer_planes_before_relaxing": "Dy, Dy at 2.8 Å", "note": "The lattice lengths are the unstrained crystal's, and the bare levels the strained film's.", "bare_work_function_eV": 3.31}, "fit": "7 cells of Dy(0001) on 8 of WSi₂(001), with [1-100] along [100], in 82.1 Å² and 107 atoms; the film is strained by +2.2% and +1.1% in the plane and −1.2% along its normal", "values": {"work_of_separation_J_per_m2": 4.08, "shortest_distance_across_A": 2.8, "contact_potential_eV": -1.32}, "standard_errors": {}, "definitions": {"work_of_separation_J_per_m2": "The energy to part the interface into two relaxed slabs, with the film still strained.", "shortest_distance_across_A": "The shortest distance between an atom of the substrate and one of the film.", "contact_potential_eV": "The film's work function less the substrate's, on the bare faces that join."}, "search": ["the learned potential PET-MAD, with D3's dispersion, relaxed 32 placings, and has a work of separation of 3.71 J/m² for this one", "WSi₂ ends, before relaxing and in one cell of its face, in Si, W at 1.3 Å, Si at 2.6 Å", "Dy ends, before relaxing and in one cell of its face, in Dy, Dy at 2.8 Å", "the potential has no spin, and was given Y in place of Dy"], "other_endings": [], "bonding": "shortest distance across 2.80 Å (Dy–Si, the film's atom first); contacts within 1.17 times their covalent radii and 0.7 Å of both atoms' shortest: Dy–Si 26.8 per nm² at 2.80–3.19 Å, Dy–W 4.9 per nm² at 3.34–3.39 Å", "structure": {"cell_A": [[-6.407, 0.0, 0.0], [-3.204, -12.814, 0.0], [0.0, 0.0, 38.4]], "symbols": "Si W Si Si W Si Si W Si Si W Si Si W Si Si W Si Si W Si Si W Si Si W Si Si W Si Si W Si Si W Si Si W Si Si W Si Si W Si Si W Si Si W Si Si W Si Si W Si Si W Si Si W Si Si W Si Si W Si Si W Si Dy Dy Dy Dy Dy Dy Dy Dy Dy Dy Dy Dy Dy Dy Dy Dy Dy Dy Dy Dy Dy Dy Dy Dy Dy Dy Dy Dy Dy Dy Dy Dy Dy Dy Dy", "substrate_atoms": 72, "positions_from_the_learned_potential_A": [[-4.8, -8.01, 7.34], [-6.4, -9.61, 8.62], [-4.8, -8.01, 9.87], [-6.41, -9.61, 11.17], [-4.81, -8.01, 12.46], [-6.4, -9.62, 13.74], [-4.81, -8.01, 15.05], [-6.41, -9.57, 16.27], [-4.78, -8.03, 17.6], [-4.8, -4.81, 7.34], [-6.4, -6.41, 8.62], [-4.8, -4.81, 9.87], [-6.41, -6.41, 11.17], [-4.81, -4.81, 12.46], [-6.41, -6.4, 13.77], [-4.83, -4.8, 15.09], [-6.41, -6.4, 16.35], [-4.65, -4.88, 17.66], [-4.8, -1.6, 7.34], [-6.4, -3.2, 8.62], [-4.8, -1.6, 9.87], [-6.41, -3.2, 11.17], [-4.81, -1.6, 12.46], [-6.41, -3.2, 13.78], [-4.84, -1.6, 15.12], [-6.41, -3.21, 16.42], [-4.63, -1.59, 17.68], [-8.0, -8.01, 7.34], [-3.2, -9.61, 8.62], [-8.01, -8.01, 9.87], [-3.2, -9.61, 11.17], [-8.01, -8.01, 12.46], [-3.2, -9.62, 13.76], [-8.01, -8.01, 15.05], [-3.2, -9.63, 16.33], [-8.03, -8.03, 17.6], [-1.6, -4.81, 7.34], [-3.2, -6.41, 8.62], [-1.6, -4.81, 9.87], [-3.2, -6.41, 11.17], [-1.6, -4.81, 12.46], [-3.2, -6.4, 13.74], [-1.57, -4.8, 15.09], [-3.2, -6.45, 16.28], [-1.76, -4.88, 17.66], [-1.6, -1.6, 7.34], [-3.2, -3.2, 8.62], [-1.6, -1.6, 9.87], [-3.2, -3.2, 11.17], [-1.6, -1.6, 12.46], [-3.2, -3.2, 13.76], [-1.57, -1.6, 15.12], [-3.2, -3.22, 16.31], [-1.77, -1.6, 17.68], [-4.8, -11.21, 7.34], [-3.2, -0.0, 8.62], [-4.8, -11.21, 9.87], [-3.2, -0.0, 11.17], [-4.81, -11.21, 12.46], [-3.2, -0.0, 13.76], [-4.78, -11.22, 15.08], [-6.41, -12.79, 16.3], [-4.95, -11.14, 17.65], [-8.0, -11.21, 7.34], [-6.4, -0.0, 8.62], [-8.01, -11.21, 9.87], [-6.41, -0.0, 11.17], [-8.01, -11.21, 12.46], [-6.41, -0.01, 13.78], [-8.03, -11.22, 15.08], [-3.2, -12.81, 16.42], [-7.86, -11.13, 17.65], [-3.2, -3.39, 31.06], [-4.28, -1.55, 28.35], [-3.2, -3.38, 25.52], [-4.27, -1.55, 22.71], [-3.2, -3.33, 19.75], [-6.4, -5.22, 31.06], [-1.08, -3.38, 28.35], [-6.41, -5.21, 25.52], [-1.08, -3.39, 22.7], [-6.41, -5.27, 19.88], [-6.4, -8.88, 31.06], [-7.48, -7.04, 28.35], [-6.41, -8.87, 25.52], [-7.49, -7.08, 22.67], [-6.41, -9.06, 19.72], [-3.2, -7.05, 31.06], [-4.28, -5.21, 28.35], [-3.2, -7.04, 25.52], [-4.27, -5.19, 22.7], [-3.2, -6.88, 19.71], [-6.4, -12.54, 31.06], [-7.48, -10.7, 28.35], [-6.41, -12.53, 25.52], [-7.48, -10.73, 22.69], [-6.4, -12.64, 19.75], [-3.2, -10.71, 31.06], [-4.28, -8.87, 28.35], [-3.2, -10.7, 25.52], [-4.29, -8.83, 22.67], [-3.2, -10.64, 19.85], [-6.4, -1.56, 31.06], [-4.28, -12.53, 28.35], [-6.41, -1.55, 25.52], [-4.28, -12.51, 22.7], [-6.41, -1.55, 19.92]], "relaxed_positions_A": [[-4.8, -8.01, 7.34], [-6.4, -9.61, 8.62], [-4.8, -8.01, 9.87], [-6.41, -9.61, 11.17], [-4.81, -8.01, 12.46], [-6.41, -9.62, 13.76], [-4.81, -8.01, 15.06], [-6.41, -9.57, 16.29], [-4.79, -8.02, 17.62], [-4.8, -4.81, 7.34], [-6.4, -6.41, 8.62], [-4.8, -4.81, 9.87], [-6.41, -6.41, 11.17], [-4.81, -4.81, 12.46], [-6.41, -6.4, 13.79], [-4.83, -4.8, 15.1], [-6.41, -6.4, 16.39], [-4.65, -4.87, 17.69], [-4.8, -1.6, 7.34], [-6.4, -3.2, 8.62], [-4.8, -1.6, 9.87], [-6.41, -3.2, 11.17], [-4.81, -1.6, 12.46], [-6.41, -3.2, 13.81], [-4.84, -1.6, 15.13], [-6.4, -3.21, 16.47], [-4.65, -1.6, 17.71], [-8.0, -8.01, 7.34], [-3.2, -9.61, 8.62], [-8.01, -8.01, 9.87], [-3.2, -9.61, 11.17], [-8.01, -8.01, 12.46], [-3.2, -9.61, 13.78], [-8.01, -8.01, 15.06], [-3.2, -9.63, 16.38], [-8.02, -8.01, 17.62], [-1.6, -4.81, 7.34], [-3.2, -6.41, 8.62], [-1.6, -4.81, 9.87], [-3.2, -6.41, 11.17], [-1.6, -4.81, 12.46], [-3.2, -6.39, 13.77], [-1.58, -4.81, 15.1], [-3.21, -6.45, 16.29], [-1.76, -4.88, 17.68], [-1.6, -1.6, 7.34], [-3.2, -3.2, 8.62], [-1.6, -1.6, 9.87], [-3.2, -3.2, 11.17], [-1.6, -1.6, 12.46], [-3.2, -3.2, 13.78], [-1.57, -1.6, 15.13], [-3.21, -3.22, 16.32], [-1.76, -1.6, 17.7], [-4.8, -11.21, 7.34], [-3.2, -0.0, 8.62], [-4.8, -11.21, 9.87], [-3.2, -0.0, 11.17], [-4.81, -11.21, 12.46], [-3.2, -0.01, 13.78], [-4.79, -11.22, 15.1], [-6.41, -12.79, 16.32], [-4.96, -11.14, 17.67], [-8.0, -11.21, 7.34], [-6.4, -0.0, 8.62], [-8.01, -11.21, 9.87], [-6.41, -0.0, 11.17], [-8.01, -11.21, 12.46], [-6.41, -0.0, 13.81], [-8.03, -11.22, 15.1], [-3.2, -12.81, 16.47], [-7.86, -11.14, 17.68], [-3.18, -3.41, 30.91], [-4.26, -1.57, 28.2], [-3.18, -3.39, 25.37], [-4.24, -1.57, 22.67], [-3.18, -3.33, 19.66], [-6.38, -5.24, 30.91], [-1.05, -3.4, 28.2], [-6.38, -5.23, 25.37], [-1.06, -3.42, 22.64], [-6.42, -5.31, 19.83], [-6.38, -8.9, 30.91], [-7.46, -7.06, 28.2], [-6.38, -8.89, 25.37], [-7.5, -7.12, 22.61], [-6.41, -9.09, 19.64], [-3.18, -7.07, 30.91], [-4.26, -5.23, 28.2], [-3.18, -7.06, 25.37], [-4.25, -5.2, 22.64], [-3.2, -6.89, 19.64], [-6.38, -12.56, 30.91], [-7.46, -10.72, 28.2], [-6.38, -12.55, 25.37], [-7.46, -10.75, 22.64], [-6.39, -12.66, 19.66], [-3.18, -10.73, 30.91], [-4.26, -8.89, 28.2], [-3.18, -10.72, 25.37], [-4.3, -8.83, 22.61], [-3.22, -10.63, 19.81], [-6.38, -1.58, 30.91], [-4.26, -12.55, 28.2], [-6.38, -1.56, 25.37], [-4.27, -12.52, 22.63], [-6.43, -1.57, 19.9]], "largest_force_eV_per_A": 0.035}, "run_times": ["structure search with the learned potential PET-MAD and D3 (107 atoms): 120 s on 16 vCPUs (AMD EPYC).", "r²SCAN+rVV10 relaxation of a slab in our DFT code, 3 runs (35 to 107 atoms): 78 to 389 s each on 16 vCPUs (Intel Xeon).", "r²SCAN+rVV10 single point of a slab in our DFT code, 3 runs (35 to 107 atoms): 82 to 484 s each on 16 vCPUs (Intel Xeon)."]}